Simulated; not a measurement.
{"formula": "C21H14N2OS", "space_group": "P-1", "property": "Bader charges", "method": {"name": "r²SCAN+rVV10, with Bader's analysis of the density", "program": "our DFT code", "known_error": "In our tests on over 100 crystals, our DFT code's and VASP's mean charges of an element differed by 0.01 e in the median, and by about 0.3 e at most, in perchlorates, where our DFT code's match a calculation with all the electrons."}, "notes": ["Sites are numbered by element in the order of the structure's list, and are given only where an element's atoms differ by 0.05 e or more.", "A Bader charge is not an oxidation state: in a salt it's usually smaller, and in an alloy it also counts how the atoms share the space.", "Our own script averages the atoms' charges, and gives any maximum of the density on a bond between two like atoms of a non-metal or metalloid to those atoms.", "The remaining notes are on the crystal's structure and ground state.", "In a crystal of molecules, the gap in r²SCAN+rVV10 was typically 35 to 45% narrower than by G₀W₀ in our tests."], "values": {"mean_charges_e": {"C": 0.11, "H": 0.07, "O": -1.24, "N": -1.27, "S": 0.36}, "charges_of_unlike_sites_e": {"C1": -0.03, "C2": -0.06, "C3": -0.03, "C4": -0.01, "C5": -0.04, "C6": -0.03, "C7": 0.36, "C8": -0.06, "C9": 0.41, "C10": 0.02, "C11": -0.02, "C12": -0.26, "C13": -0.29, "C14": 1.5, "C15": -0.01, "C16": -0.04, "C17": 0.52, "C18": -0.05, "C19": -0.04, "C20": -0.03, "C21": 0.6, "H1": 0.06, "H2": 0.07, "H3": 0.04, "H4": 0.06, "H5": 0.07, "H6": 0.09, "H7": 0.05, "H8": 0.07, "H9": 0.13, "H10": 0.09, "H11": 0.09, "H12": 0.08, "H13": 0.05, "H14": 0.08}, "mean_basin_volumes_Å3": {"C": 10.6, "H": 6.6, "O": 19.2, "N": 12.9, "S": 26.0}}, "structure": {"cell": {"a": 8.131, "b": 8.536, "c": 11.793, "alpha": 101.41, "beta": 101.18, "gamma": 93.73}, "sites": [["C", "2i", -0.0016, 0.1761, 0.2591], ["C", "2i", 0.0372, 0.0718, 0.1638], ["C", "2i", 0.0748, 0.3403, 0.8647], ["C", "2i", 0.1001, 0.4283, 0.7796], ["C", "2i", 0.1267, 0.28, 0.3398], ["C", "2i", 0.1613, 0.3897, 0.98], ["C", "2i", 0.1823, 0.8176, 0.7277], ["C", "2i", 0.2033, 0.0698, 0.1498], ["C", "2i", 0.2089, 0.5673, 0.8104], ["C", "2i", 0.2117, 0.9766, 0.5541], ["C", "2i", 0.2177, 0.8485, 0.6134], ["C", "2i", 0.2668, 0.9348, 0.45], ["C", "2i", 0.2761, 0.7155, 0.5546], ["C", "2i", 0.2862, 0.5884, 0.6219], ["C", "2i", 0.276, 0.5305, 0.0142], ["C", "2i", 0.2918, 0.2807, 0.3247], ["C", "2i", 0.2991, 0.6233, 0.9292], ["C", "2i", 0.3306, 0.1754, 0.2295], ["C", "2i", 0.3728, 0.5846, 0.1303], ["C", "2i", 0.4823, 0.7222, 0.1569], ["C", "2i", 0.4933, 0.8061, 0.0667], ["H", "2i", -0.0162, 0.2345, 0.8381], ["H", "2i", 0.0319, 0.3881, 0.6886], ["H", "2i", 0.0631, 1.0079, 0.8997], ["H", "2i", 0.0982, 0.3607, 0.4151], ["H", "2i", 0.1423, 0.323, 0.0466], ["H", "2i", 0.1707, 0.0931, 0.5836], ["H", "2i", 0.2332, 0.9871, 0.076], ["H", "2i", 0.2645, 0.8993, 0.8038], ["H", "2i", 0.2777, 1.0079, 0.3863], ["H", "2i", 0.3891, 0.3628, 0.3887], ["H", "2i", 0.3606, 0.5156, 0.1968], ["H", "2i", 0.4584, 0.1772, 0.2154], ["H", "2i", 0.4227, 0.0832, 0.9145], ["H", "2i", 0.4395, 0.2354, 0.7552], ["O", "2i", 0.3333, 0.4548, 0.5991], ["N", "2i", 0.2322, 0.654, 0.7239], ["N", "2i", 0.406, 0.7608, 0.9571], ["S", "2i", 0.3271, 0.7439, 0.4261]], "relaxed_in": "r²SCAN+rVV10", "starting_structure": "a measured one from the Crystallography Open Database"}, "ground_state": {"method": "r²SCAN+rVV10", "program": "our DFT code", "energy_above_hull_meV_per_atom": 220, "magnetic_order": "none"}, "notes_on_the_results": {"notes": ["The remaining notes are on the crystal's structure and ground state.", "Its volume ends 6% smaller than in the measured structure from which it began. The calculation leaves out thermal and zero-point expansion."]}, "run_times": {"this_property": ["Our DFT code, r²SCAN+rVV10 single point with Bader charges (78 atoms, 64 k-points): 72 s on 16 vCPUs (Intel Xeon)."]}}